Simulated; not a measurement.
{"formula": "SrHf(PO4)2", "space_group": "C2/m", "property": "Bader charges", "method": {"name": "r²SCAN, with Bader's analysis of the density", "program": "our DFT code", "known_error": "In our tests on over 100 crystals, our DFT code's and VASP's mean charges of an element differed by 0.01 e in the median, and by about 0.3 e at most, in perchlorates, where our DFT code's match a calculation with all the electrons."}, "notes": ["Sites are numbered by element in the order of the structure's list, and are given only where an element's atoms differ by 0.05 e or more.", "A Bader charge is not an oxidation state: in a salt it's usually smaller, and in an alloy it also counts how the atoms share the space.", "Our own script averages the atoms' charges, and gives any maximum of the density on a bond between two like atoms of a non-metal or metalloid to those atoms.", "The values leave out spin–orbit coupling.", "The remaining notes are on the crystal's structure and ground state.", "The gap in r²SCAN is typically 20 to 30% too narrow, by our tests."], "values": {"mean_charges_e": {"Sr": 1.73, "Hf": 2.83, "P": 3.89, "O": -1.54}, "charges_of_unlike_sites_e": {"O1": -1.52, "O2": -1.58, "O3": -1.54}, "mean_basin_volumes_Å3": {"Sr": 18.1, "Hf": 9.9, "P": 2.8, "O": 16.3}}, "structure": {"cell": {"a": 8.315, "b": 5.318, "c": 7.528, "beta": 92.39}, "sites": [["Sr", "2a", 0, 0, 0], ["Hf", "2c", 0, 0, 0.5], ["P", "4i", 0.3636, 0, 0.7277], ["O", "4i", 0.2358, 0, 0.575], ["O", "4i", 0.2985, 0, 0.9111], ["O", "8j", 0.0304, 0.2625, 0.2977]], "relaxed_in": "r²SCAN", "starting_structure": "a calculated one, made by putting other elements into a structure from the Materials Project or the Crystallography Open Database and relaxing it with the learned potential PET-OMat"}, "ground_state": {"method": "r²SCAN", "program": "our DFT code", "energy_above_hull_meV_per_atom": 9, "magnetic_order": "none"}, "run_times": {"this_property": ["Our DFT code, r²SCAN single point with Bader charges (12 atoms, 240 k-points): 23 s on 4 vCPUs (AMD EPYC)."]}}